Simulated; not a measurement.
{"formula": "Nb3Te4Se2", "space_group": "P3m1", "property": "plasma frequency and Fermi velocity", "method": {"name": "r²SCAN+rVV10", "program": "The DFT code and BoltzTraP2 26.3.1", "known_error": "In our tests on 28 metals, its plasma frequencies missed the measured ones by 13% in the median and were mostly too high, most of all in the magnets Fe and FeSn, at 1.7 and 2.6 times the measured."}, "notes": ["BoltzTraP2 interpolated the bands from 147 irreducible k-points. The sums over the Fermi surface are at 300 K, without spin–orbit coupling. The plasma frequency is Drude's, unscreened. All electrons are taken to have one mean free path λ, which isn't calculated. Correlations that make electrons heavier are left out.", "These are the figures of the magnetic order that is given, and can change much with that order.", "The remaining notes are on the crystal's structure and ground state.", "r²SCAN+rVV10 can give a metal moments that are too large, or that the real one lacks, and can choose the wrong order."], "caution": "Some of these results are doubtful; see the notes after them.", "structure": {"cell": {"a": 3.614, "c": 21.232}, "sites": [["Nb", "1a", 0, 0, 0], ["Nb", "1a", 0, 0, 0.3475], ["Nb", "1b", "1/3", "2/3", 0.6655], ["Te", "1a", 0, 0, 0.578], ["Te", "1a", 0, 0, 0.7529], ["Te", "1b", "1/3", "2/3", 0.0876], ["Te", "1b", "1/3", "2/3", 0.9126], ["Se", "1b", "1/3", "2/3", 0.2709], ["Se", "1b", "1/3", "2/3", 0.4241]], "relaxed_in": "r²SCAN+rVV10", "starting_structure": "a calculated one from the Alexandria database"}, "values": {"plasma_frequency_eV": 1.25, "rms_fermi_velocity_1e5_m_per_s": 1.96, "resistivity_times_mean_free_path_1e-16_ohm_m2": 70.3, "lowest_plasma_frequency_eV": 0.09, "highest_plasma_frequency_eV": 1.54, "resistivity_times_mean_free_path_along_best_axis_1e-16_ohm_m2": 46.9, "resistivity_times_mean_free_path_along_worst_axis_1e-16_ohm_m2": null}, "ground_state": {"method": "r²SCAN+rVV10", "program": "dft", "energy_above_hull_meV_per_atom": 42, "magnetic_order": "antiferromagnetic", "kind_of_order_is_decided_in_this_method": false}, "notes_on_the_results": {"notes": ["The plasma frequency is 1.54 eV in the ab plane and 0.09 along c, with a root mean square of 1.25. On their own k-mesh, these sums have 0.42 states per eV and atom at the Fermi level.", "The resistivity times λ is 46.9 × 10⁻¹⁶ Ω m² in the ab plane and 11000 along c, with a harmonic mean of 70.3. A product of over 999 isn't given as a value, since it is only rough, and the k-mesh's noise can make it far too low.", "A plasma frequency under 0.2 eV may be mostly the k-mesh's noise.", "The remaining notes are on the crystal's structure and ground state.", "The magnetic order is undecided, since the lowest states are too close to rank with confidence."]}, "run_times": {"this_property": ["r²SCAN+rVV10 single point with band energies, 5 runs (18 atoms, 225 k-points, spin-polarised): from 42 s (bands at 27 k-points) to 4.8 min (bands at 320 k-points) on 16 vCPUs (AMD EPYC), summing to 13 min.", "BoltzTraP2, band interpolation and Boltzmann transport, 3 runs (18 atoms, 22 bands): from 3 s (27 irreducible k-points) to 4 s (147 irreducible k-points) on 4 vCPUs (Intel Xeon), summing to 10 s.", "Together these used 3.4 vCPU-hours."]}}